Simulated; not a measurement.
{"formula": "Mg3Sb2", "space_group": "C2/m", "property": "relaxed structure and formation energy", "method": {"name": "r²SCAN+rVV10", "program": "dft"}, "notes": ["A learned potential took the relaxation's first steps, and DFT finished it. No distortion of lower symmetry was looked for, except any that an order of spins or orbitals brings, so the crystal may be unstable against one.", "The values with spin–orbit coupling rest on a further run, with no atom moved. All the others leave it out.", "The hull is built from a list of measured and predicted phases of these elements, in the same method. Most of those were relaxed by a learned potential and then loosely by DFT, which in a few left the potential's cell as it was.", "A label such as Mg1 counts that element's sites, in the structure's order.", "The formation energy is relative to hcp Mg and rhombohedral Sb.", "Without spin–orbit coupling, a narrow gap in r²SCAN+rVV10 of a compound of Sb, Te, Hg or Tl can be too wide as well as too narrow.", "With spin–orbit coupling a gap in r²SCAN+rVV10 is usually too narrow, so it needn't be nearer the real one than the gap without."], "caution": "Some of these results are doubtful; see the notes after them.", "structure": {"cell": {"a": 17.412, "b": 4.432, "c": 10.698, "beta": 101.38}, "sites": [["Mg", "2a", 0, 0, 0], ["Mg", "4i", 0.0298, 0, 0.6622], ["Mg", "4i", 0.2894, 0, 0.3869], ["Mg", "4i", 0.3203, 0, 0.0219], ["Mg", "4i", 0.3742, 0, 0.7173], ["Sb", "4i", 0.132, 0, 0.4841], ["Sb", "4i", 0.1899, 0, 0.1462], ["Sb", "4i", 0.4657, 0, 0.1761]], "relaxed_in": "r²SCAN+rVV10", "before_relaxation": {"source": "a calculated one from the Alexandria database", "space_group": "C2/m", "cell": {"a": 17.616, "b": 4.479, "c": 10.798, "beta": 101.34}, "sites": [["Mg", "2a", 0, 0, 0], ["Mg", "4i", 0.03, 0, 0.6623], ["Mg", "4i", 0.2905, 0, 0.3866], ["Mg", "4i", 0.32, 0, 0.0217], ["Mg", "4i", 0.3739, 0, 0.7165], ["Sb", "4i", 0.1317, 0, 0.4831], ["Sb", "4i", 0.1898, 0, 0.1473], ["Sb", "4i", 0.4658, 0, 0.1751]]}}, "values": {"formation_energy_eV_per_atom": -0.459, "energy_above_hull_meV_per_atom": 33, "cohesive_energy_eV_per_atom": 2.67, "band_gap_eV": 0.79, "gap_is_direct": false, "least_direct_gap_eV": 1.3, "density_g_per_cm3": 3.9, "volume_Å3_per_atom": 26.98, "magnetic_order": "none", "formation_energy_with_spin_orbit_eV_per_atom": -0.459, "band_gap_with_spin_orbit_eV": 0.67, "least_direct_gap_with_spin_orbit_eV": 1.26, "dimensions_of_bonding": 3, "is_polar": false, "nearest_neighbours_Å": {"Mg–Sb": 2.74}, "neighbours": {"Mg1": "6 Sb (4 at 3.04 and 2 at 3.37 Å)", "Mg2": "4 Sb (2 at 2.80, 1 at 2.85 and 1 at 2.94 Å) and 1 Mg at 3.42 Å", "Mg3": "4 Sb (1 at 2.81, 2 at 2.82 and 1 at 3.12 Å) and 3 Mg (1 at 3.55 and 2 at 3.61 Å)", "Mg4": "4 Sb (1 at 2.74, 2 at 2.84 and 1 at 2.85 Å) and 3 Mg (2 at 3.27 and 1 at 3.57 Å)", "Mg5": "5 Sb (1 at 2.80, 2 at 2.99 and 2 at 3.08 Å) and 6 Mg at 3.55 to 3.64 Å", "Sb1": "7 Mg at 2.82 to 3.12 Å", "Sb2": "7 Mg (6 at 2.81 to 2.99 and 1 at 3.37 Å)", "Sb3": "6 Mg (1 at 2.74, 3 at 2.80 and 2 at 3.04 Å) [octahedron, uneven bonds, angles 80 to 106°]"}, "shortest_distances_of_other_pairs_Å": {"Sb–Sb": 3.94}, "lowest_mixture_of_other_formulas": [{"formula": "Mg5Sb3", "space_group": "Pnma", "share_of_atoms": 0.8, "formation_energy_eV_per_atom": -0.4, "structure_is_by_analogy": true}, {"formula": "MgSb", "space_group": "Pbca", "share_of_atoms": 0.2, "formation_energy_eV_per_atom": -0.366, "structure_is_by_analogy": true}], "energy_above_that_mixture_meV_per_atom": -66}, "measured": ["Measured on Mg3Sb2 (α, P-3m1): band gap 0.82 eV (298 K).", "Measured on Mg3Sb2 (hexagonal, P-3m1): band gap 0.82 eV.", "Measured on Mg3Sb2 (P-3m1): density 4.088 g/cm³ (298 K).", "Measured on Mg3Sb2 (P-3m1): density 3.99 g/cm³.", "Measured on Mg3Sb2 (α, P-3m1): density 4.01 g/cm³ (calculated from X-ray cell).", "Measured on Mg3Sb2 (P-3m1): formation enthalpy -68 kcal/mol, or -0.59 eV/atom.", "Measured on Mg3Sb2 (P-3m1): formation enthalpy -68.1 kcal/mol.", "Measured on Mg3Sb2 (P-3m1): volume 26.18 Å³/atom (diffraction)."], "notes_on_the_results": {"notes": ["The crystal lies 33 meV per atom above another structure of this formula, one from the Materials Project in space group Ia-3. That structure has a formation energy of −0.492 eV per atom and 29.2 Å³ per atom, and is listed with 40 atoms in its primitive cell. On its own mesh of k-points, that structure's gap is 1.6 eV in r²SCAN+rVV10.", "Another structure of this formula, a measured one (COD 1539534) in space group P-3m1, lies 26 meV per atom below the crystal.", "This formula's usual form at room temperature is the measured one in space group P-3m1, though that isn't the lowest in this calculation.", "No moments survive from a start with parallel spins.", "The band gap is indirect, from a point near k = (0, 0.08, 0) to a point near k = (0.13, 0.44, 0.27). The least direct gap lies at a point near k = (0.16, 0, −0.52). Here k is in the reciprocal axes of the conventional cell."], "on_the_method": {"known_error": "On compounds with a large volume per atom in our tests, it missed measured formation enthalpies by 0.06 eV per atom and volumes by 1.7% on average. Its competing phases and elements may have used any of our builds. Put on one zero, their energies agreed within 0.13 meV per atom in nine of ten, but about one magnetic run in fifty ended in another state."}}, "run_times": {"relaxation_and_ground_state": ["The learned potential PET-MAD, first guess at the structure, which DFT may not use (15 atoms): 14 s on 4 vCPUs (AMD EPYC).", "r²SCAN+rVV10 single point, 2 runs (15 atoms): 15 s (36 k-points) and 29 s (25 k-points, spin-polarised) on 4 vCPUs (AMD EPYC).", "r²SCAN+rVV10 single point (15 atoms, 108 k-points): 7 s on 16 vCPUs (AMD EPYC).", "r²SCAN+rVV10 relaxation (15 atoms, 25 k-points, 5 steps): 8 s on 16 vCPUs (AMD EPYC).", "r²SCAN+rVV10 single point with band energies, 4 runs (15 atoms, 60 k-points): from 7 s (bands at 26 k-points) to 24 s (bands at 139 k-points) on 16 vCPUs (AMD EPYC), summing to 52 s.", "r²SCAN+rVV10+SOC single point with band energies, 2 runs (15 atoms, 36 k-points): 16 s (bands at 12 k-points) and 18 s (with a search for the band edges over many further k-points) on 16 vCPUs (AMD EPYC).", "Together these used 31 vCPU-minutes."]}}